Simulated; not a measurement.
{"series": "Core levels of the products of the adsorption of GaMe3 on Ge(100)", "what_changes": "how the surface is ended", "about": "These values are gathered from the members' own records, and the series may have further members that aren't given here. A pair of members is compared in the methods that have both. The methods disagree on it if two put it in opposite orders, each by more than any stated margin, and it's otherwise too close to tell if one is within that margin. Signs are counted likewise. A percentage is null where the mean size is within the margin. Agreement between methods doesn't show that they're right.", "quantities": [{"quantity": "Ga 2p3/2 binding energy from the clean face's vacuum level, in eV", "methods_and_checks": ["Plane-wave PAW DFT in VASP 6.6.1, as the difference of total energies with and without a core hole, corrected on a surface for the hole's periodic images. Each functional takes the same structure, which r²SCAN+rVV10 in our DFT code relaxed, mostly from a learned potential's proposal. Each element's binding energies are tied to one measured line, so the functionals' agreement on their size shows little, and it's their changes between members that test them. The runs have a frozen core, and on our test molecules r²SCAN's 2p shifts of Al, Si, P and S were on average 6 to 7% larger than all-electron PySCF's, by up to 0.6 eV, and some metals' were off by as large a share or more. A small shift whose initial- and final-state parts nearly cancel can be off by a larger one. A member with unlike atoms of an element gives the sort that its note names. Unless the quantity names an element, that atom can be of another element from one member to the next, as the one that binds comes first. Outside metals each face has its own zero, its vacuum level, so a change of binding energy between faces includes that of their potentials, and spectra wouldn't show it as it stands. Members can differ in their site and coverage, and their own records have the known errors."], "members": [{"member": "bare Ge(100), with buckled dimers (p(2×2))", "note": "2p3/2 of Ga in C2H6Ga, bonded to 2 C, and to Ge of the surface; its sort is unchecked against measurements", "r²SCAN": 1121.8, "HSE06": 1121.8, "PBEsol": 1121.61}, {"member": "Ge(100)-(2×1), with one H on each dimer atom", "note": "2p3/2 of Ga in C2H6Ga, bonded to 2 C, and to Ge of the surface; its sort is unchecked against measurements", "r²SCAN": 1121.93, "HSE06": 1121.93, "PBEsol": 1121.76}], "agreement": {"margin": 0.1, "all methods": {"on_each_member's_sign": {"agree": 2, "disagree": 0}, "on_each_pair's_order": {"agree": 1, "disagree": 0}}, "HSE06 against r²SCAN": {"on_each_member's_sign": {"agree": 2, "disagree": 0}, "on_each_pair's_order": {"agree": 1, "disagree": 0}, "mean_difference": 0.0, "mean_absolute_difference_as_percent_of_the_mean_size": 0.0, "mean_absolute_difference_in_changes_between_members_as_percent_of_their_mean_size": 0.0}, "PBEsol against r²SCAN": {"on_each_member's_sign": {"agree": 2, "disagree": 0}, "on_each_pair's_order": {"agree": 1, "disagree": 0}, "mean_difference": -0.18, "mean_absolute_difference_as_percent_of_the_mean_size": 0.0, "mean_absolute_difference_in_changes_between_members_as_percent_of_their_mean_size": 15.4}}}, {"quantity": "shift from free GaMe3's Ga bonded to 3 C, in eV", "methods_and_checks": ["Plane-wave PAW DFT in VASP 6.6.1, as the difference of total energies with and without a core hole, corrected on a surface for the hole's periodic images. Each functional takes the same structure, which r²SCAN+rVV10 in our DFT code relaxed, mostly from a learned potential's proposal. Each element's binding energies are tied to one measured line, so the functionals' agreement on their size shows little, and it's their changes between members that test them. The runs have a frozen core, and on our test molecules r²SCAN's 2p shifts of Al, Si, P and S were on average 6 to 7% larger than all-electron PySCF's, by up to 0.6 eV, and some metals' were off by as large a share or more. A small shift whose initial- and final-state parts nearly cancel can be off by a larger one. A member with unlike atoms of an element gives the sort that its note names. Unless the quantity names an element, that atom can be of another element from one member to the next, as the one that binds comes first. Outside metals each face has its own zero, its vacuum level, so a change of binding energy between faces includes that of their potentials, and spectra wouldn't show it as it stands. Members can differ in their site and coverage, and their own records have the known errors."], "members": [{"member": "bare Ge(100), with buckled dimers (p(2×2))", "note": "2p3/2 of Ga in C2H6Ga, bonded to 2 C, and to Ge of the surface; counted from free GaMe3's Ga bonded to 3 C; its sort is unchecked against measurements", "r²SCAN": -1.36, "HSE06": -1.36, "PBEsol": -1.46}, {"member": "Ge(100)-(2×1), with one H on each dimer atom", "note": "2p3/2 of Ga in C2H6Ga, bonded to 2 C, and to Ge of the surface; counted from free GaMe3's Ga bonded to 3 C; its sort is unchecked against measurements", "r²SCAN": -1.23, "HSE06": -1.23, "PBEsol": -1.31}], "agreement": {"margin": 0.1, "all methods": {"on_each_member's_sign": {"agree": 2, "disagree": 0}, "on_each_pair's_order": {"agree": 1, "disagree": 0}}, "HSE06 against r²SCAN": {"on_each_member's_sign": {"agree": 2, "disagree": 0}, "on_each_pair's_order": {"agree": 1, "disagree": 0}, "mean_difference": 0.0, "mean_absolute_difference_as_percent_of_the_mean_size": 0.0, "mean_absolute_difference_in_changes_between_members_as_percent_of_their_mean_size": 0.0}, "PBEsol against r²SCAN": {"on_each_member's_sign": {"agree": 2, "disagree": 0}, "on_each_pair's_order": {"agree": 1, "disagree": 0}, "mean_difference": -0.09, "mean_absolute_difference_as_percent_of_the_mean_size": 6.9, "mean_absolute_difference_in_changes_between_members_as_percent_of_their_mean_size": 15.4}}}, {"quantity": "C 1s binding energy from the clean face's vacuum level, in eV", "methods_and_checks": ["Plane-wave PAW DFT in VASP 6.6.1, as the difference of total energies with and without a core hole, corrected on a surface for the hole's periodic images. Each functional takes the same structure, which r²SCAN+rVV10 in our DFT code relaxed, mostly from a learned potential's proposal. Each element's binding energies are tied to one measured line, so the functionals' agreement on their size shows little, and it's their changes between members that test them. The runs have a frozen core, and on our test molecules r²SCAN's 2p shifts of Al, Si, P and S were on average 6 to 7% larger than all-electron PySCF's, by up to 0.6 eV, and some metals' were off by as large a share or more. A small shift whose initial- and final-state parts nearly cancel can be off by a larger one. A member with unlike atoms of an element gives the sort that its note names. Unless the quantity names an element, that atom can be of another element from one member to the next, as the one that binds comes first. Outside metals each face has its own zero, its vacuum level, so a change of binding energy between faces includes that of their potentials, and spectra wouldn't show it as it stands. Members can differ in their site and coverage, and their own records have the known errors."], "members": [{"member": "bare Ge(100), with buckled dimers (p(2×2))", "note": "1s of C in CH3, bonded to 3 H, and to Ge of the surface; its sort is unchecked against measurements", "r²SCAN": 288.58, "HSE06": 288.57, "PBEsol": 288.6}, {"member": "Ge(100)-(2×1), with one H on each dimer atom", "note": "1s of C in CH3, bonded to 3 H, and to Ge of the surface; its sort is unchecked against measurements", "r²SCAN": 289.02, "HSE06": 289.04, "PBEsol": 289.0}], "agreement": {"margin": 0.1, "all methods": {"on_each_member's_sign": {"agree": 2, "disagree": 0}, "on_each_pair's_order": {"agree": 1, "disagree": 0}}, "HSE06 against r²SCAN": {"on_each_member's_sign": {"agree": 2, "disagree": 0}, "on_each_pair's_order": {"agree": 1, "disagree": 0}, "mean_difference": 0.005, "mean_absolute_difference_as_percent_of_the_mean_size": 0.0, "mean_absolute_difference_in_changes_between_members_as_percent_of_their_mean_size": 6.8}, "PBEsol against r²SCAN": {"on_each_member's_sign": {"agree": 2, "disagree": 0}, "on_each_pair's_order": {"agree": 1, "disagree": 0}, "mean_difference": 0.0, "mean_absolute_difference_as_percent_of_the_mean_size": 0.0, "mean_absolute_difference_in_changes_between_members_as_percent_of_their_mean_size": 9.1}}}, {"quantity": "shift from free GaMe3's C bonded to 3 H and Ga, in eV", "methods_and_checks": ["Plane-wave PAW DFT in VASP 6.6.1, as the difference of total energies with and without a core hole, corrected on a surface for the hole's periodic images. Each functional takes the same structure, which r²SCAN+rVV10 in our DFT code relaxed, mostly from a learned potential's proposal. Each element's binding energies are tied to one measured line, so the functionals' agreement on their size shows little, and it's their changes between members that test them. The runs have a frozen core, and on our test molecules r²SCAN's 2p shifts of Al, Si, P and S were on average 6 to 7% larger than all-electron PySCF's, by up to 0.6 eV, and some metals' were off by as large a share or more. A small shift whose initial- and final-state parts nearly cancel can be off by a larger one. A member with unlike atoms of an element gives the sort that its note names. Unless the quantity names an element, that atom can be of another element from one member to the next, as the one that binds comes first. Outside metals each face has its own zero, its vacuum level, so a change of binding energy between faces includes that of their potentials, and spectra wouldn't show it as it stands. Members can differ in their site and coverage, and their own records have the known errors."], "members": [{"member": "bare Ge(100), with buckled dimers (p(2×2))", "note": "1s of C in CH3, bonded to 3 H, and to Ge of the surface; counted from free GaMe3's C bonded to 3 H and Ga; its sort is unchecked against measurements", "r²SCAN": -0.99, "HSE06": -1.03, "PBEsol": -1.08}, {"member": "Ge(100)-(2×1), with one H on each dimer atom", "note": "1s of C in CH3, bonded to 3 H, and to Ge of the surface; counted from free GaMe3's C bonded to 3 H and Ga; its sort is unchecked against measurements", "r²SCAN": -0.55, "HSE06": -0.56, "PBEsol": -0.67}], "agreement": {"margin": 0.1, "all methods": {"on_each_member's_sign": {"agree": 2, "disagree": 0}, "on_each_pair's_order": {"agree": 1, "disagree": 0}}, "HSE06 against r²SCAN": {"on_each_member's_sign": {"agree": 2, "disagree": 0}, "on_each_pair's_order": {"agree": 1, "disagree": 0}, "mean_difference": -0.025, "mean_absolute_difference_as_percent_of_the_mean_size": 3.2, "mean_absolute_difference_in_changes_between_members_as_percent_of_their_mean_size": 6.8}, "PBEsol against r²SCAN": {"on_each_member's_sign": {"agree": 2, "disagree": 0}, "on_each_pair's_order": {"agree": 1, "disagree": 0}, "mean_difference": -0.105, "mean_absolute_difference_as_percent_of_the_mean_size": 13.6, "mean_absolute_difference_in_changes_between_members_as_percent_of_their_mean_size": 6.8}}}, {"quantity": "shift from the substrate's own line, of a surface atom that the species has changed, in eV", "methods_and_checks": ["Plane-wave PAW DFT in VASP 6.6.1, as the difference of total energies with and without a core hole, corrected on a surface for the hole's periodic images. Each functional takes the same structure, which r²SCAN+rVV10 in our DFT code relaxed, mostly from a learned potential's proposal. Each element's binding energies are tied to one measured line, so the functionals' agreement on their size shows little, and it's their changes between members that test them. The runs have a frozen core, and on our test molecules r²SCAN's 2p shifts of Al, Si, P and S were on average 6 to 7% larger than all-electron PySCF's, by up to 0.6 eV, and some metals' were off by as large a share or more. A small shift whose initial- and final-state parts nearly cancel can be off by a larger one. A member with unlike atoms of an element gives the sort that its note names. Unless the quantity names an element, that atom can be of another element from one member to the next, as the one that binds comes first. Outside metals each face has its own zero, its vacuum level, so a change of binding energy between faces includes that of their potentials, and spectra wouldn't show it as it stands. Members can differ in their site and coverage, and their own records have the known errors."], "members": [{"member": "bare Ge(100), with buckled dimers (p(2×2))", "note": "3d5/2 of surface Ge bonded to 3 Ge, and to C of the species; its sort is unchecked against measurements", "r²SCAN": -0.04, "HSE06": -0.02, "PBEsol": -0.04}, {"member": "Ge(100)-(2×1), with one H on each dimer atom", "note": "3d5/2 of surface Ge bonded to H and 2 Ge, and to C of the species; its sort is unchecked against measurements", "r²SCAN": 0.42, "HSE06": 0.42, "PBEsol": 0.36}], "agreement": {"margin": 0.1, "all methods": {"on_each_member's_sign": {"agree": 1, "disagree": 0, "too_close_to_tell": 1}, "on_each_pair's_order": {"agree": 1, "disagree": 0}}, "HSE06 against r²SCAN": {"on_each_member's_sign": {"agree": 1, "disagree": 0, "too_close_to_tell": 1}, "on_each_pair's_order": {"agree": 1, "disagree": 0}, "mean_difference": 0.01, "mean_absolute_difference_as_percent_of_the_mean_size": 4.3, "mean_absolute_difference_in_changes_between_members_as_percent_of_their_mean_size": 4.3}, "PBEsol against r²SCAN": {"on_each_member's_sign": {"agree": 1, "disagree": 0, "too_close_to_tell": 1}, "on_each_pair's_order": {"agree": 1, "disagree": 0}, "mean_difference": -0.03, "mean_absolute_difference_as_percent_of_the_mean_size": 13.0, "mean_absolute_difference_in_changes_between_members_as_percent_of_their_mean_size": 13.0}}}]}